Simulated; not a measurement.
{"formula": "Pt5Ag", "space_group": "P4/mmm", "property": "Bader charges", "method": {"name": "r²SCAN, with Bader's analysis of the density", "program": "our DFT code", "known_error": "In our tests on over 100 crystals, our DFT code's and VASP's mean charges of an element differed by 0.01 e in the median, and by about 0.3 e at most, in perchlorates, where our DFT code's match a calculation with all the electrons."}, "notes": ["Sites are numbered by element in the order of the structure's list, and are given only where an element's atoms differ by 0.05 e or more.", "A Bader charge is not an oxidation state: in a salt it's usually smaller, and in an alloy it also counts how the atoms share the space.", "Our own script averages the atoms' charges, and gives any maximum of the density on a bond between two like atoms of a non-metal or metalloid to those atoms.", "Electrons between the atoms, as in an electride, count as an atom's unless the density has a maximum there.", "The values leave out spin–orbit coupling."], "caution": "The crystal's structure or ground state is in some doubt; see the notes after the results.", "values": {"mean_charges_e": {"Pt": -0.05, "Ag": 0.24}, "charges_of_unlike_sites_e": {"Pt1": 0.01, "Pt2": -0.14, "Pt3": 0.02}, "mean_basin_volumes_Å3": {"Pt": 15.8, "Ag": 14.7}}, "structure": {"cell": {"a": 2.78, "c": 12.099}, "sites": [["Pt", "1a", 0, 0, 0], ["Pt", "2g", 0, 0, 0.3255], ["Pt", "2h", 0.5, 0.5, 0.1626], ["Ag", "1d", 0.5, 0.5, 0.5]], "relaxed_in": "r²SCAN", "starting_structure": "a calculated one from the Alexandria database"}, "ground_state": {"method": "r²SCAN", "program": "our DFT code", "energy_above_hull_meV_per_atom": 32, "magnetic_order": "ferromagnetic", "kind_of_order_is_decided_in_this_method": false}, "notes_on_the_results": {"notes": ["The remaining notes are on the crystal's structure and ground state.", "The magnetic order is undecided, since the lowest states are too close to rank with confidence. DFT often gives a metal weak moments that the real one lacks, so this one's may not be real.", "The moments vanish in a run with spin–orbit coupling, so the magnetic order that is given may exist only without it."]}, "run_times": {"this_property": ["Our DFT code, r²SCAN single point with Bader charges (6 atoms, 900 k-points, spin-polarised): 84 s on 4 vCPUs (AMD EPYC)."]}}